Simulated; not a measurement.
{"formula": "C11H11NO4", "space_group": "P2_1", "property": "Bader charges", "method": {"name": "r²SCAN+rVV10, with Bader's analysis of the density", "program": "our DFT code", "known_error": "In our tests on over 100 crystals, our DFT code's and VASP's mean charges of an element differed by 0.01 e in the median, and by about 0.3 e at most, in perchlorates, where our DFT code's match a calculation with all the electrons."}, "notes": ["Sites are numbered by element in the order of the structure's list, and are given only where an element's atoms differ by 0.05 e or more.", "A Bader charge is not an oxidation state: in a salt it's usually smaller, and in an alloy it also counts how the atoms share the space.", "Our own script averages the atoms' charges, and gives any maximum of the density on a bond between two like atoms of a non-metal or metalloid to those atoms.", "The remaining notes are on the crystal's structure and ground state.", "In a crystal of molecules, the gap in r²SCAN+rVV10 was typically 35 to 45% narrower than by G₀W₀ in our tests."], "values": {"mean_charges_e": {"C": 0.4, "H": 0.16, "O": -1.21, "N": -1.3}, "charges_of_unlike_sites_e": {"C1": 0.0, "C2": 0.43, "C3": 0.39, "C4": -0.04, "C5": -0.07, "C6": 1.74, "C7": -0.05, "C8": -0.05, "C9": 2.16, "C10": -0.05, "C11": -0.05, "H1": 0.04, "H2": 0.1, "H3": 0.07, "H4": 0.07, "H5": 0.06, "H6": 0.04, "H7": 0.05, "H8": 0.51, "H9": 0.66, "H10": 0.07, "H11": 0.06, "O1": -1.12, "O2": -1.24, "O3": -1.24, "O4": -1.26}, "mean_basin_volumes_Å3": {"C": 8.9, "H": 5.4, "O": 16.2, "N": 13.7}}, "structure": {"cell": {"a": 7.185, "b": 6.119, "c": 11.406, "beta": 100.32}, "sites": [["C", "2a", 0.0018, -0.0058, 0.2401], ["C", "2a", 0.0307, 0.8236, 0.6207], ["C", "2a", 0.0634, 0.2256, 0.2801], ["C", "2a", 0.1263, 0.9034, 0.159], ["C", "2a", 0.1295, 1, 0.0483], ["C", "2a", 0.2302, 0.7554, 0.6124], ["C", "2a", 0.2443, 0.916, 0.9734], ["C", "2a", 0.2437, 0.725, 0.1936], ["C", "2a", 0.271, 0.24, 0.4609], ["C", "2a", 0.3571, 0.7336, 0.0071], ["C", "2a", 0.3571, 0.6389, 0.1179], ["H", "2a", 0.0077, 0.8902, 0.3186], ["H", "2a", 0.0348, 1.0023, 0.629], ["H", "2a", 0.0401, 0.1399, 0.02], ["H", "2a", 0.0454, 0.335, 0.2034], ["H", "2a", 0.1453, 0.502, 0.8059], ["H", "2a", 0.2459, 0.9929, 0.8878], ["H", "2a", 0.2471, 0.6528, 0.2807], ["H", "2a", 0.3759, 0.1995, 0.3068], ["H", "2a", 0.3944, 0.7184, 0.4951], ["H", "2a", 0.4446, 0.6667, 0.9477], ["H", "2a", 0.446, 0.4988, 0.1466], ["O", "2a", 0.0981, 0.2739, 0.4887], ["O", "2a", 0.2546, 0.7327, 0.5017], ["O", "2a", 0.3525, 0.7409, 0.7009], ["O", "2a", 0.4106, 0.2208, 0.5399], ["N", "2a", 0.2592, 0.2328, 0.3428]], "relaxed_in": "r²SCAN+rVV10", "starting_structure": "a measured one from the Crystallography Open Database"}, "ground_state": {"method": "r²SCAN+rVV10", "program": "our DFT code", "energy_above_hull_meV_per_atom": 179, "magnetic_order": "none"}, "notes_on_the_results": {"notes": ["The basins leave out 4% of the cell, where the density is under 0.001 electrons per bohr³.", "The remaining notes are on the crystal's structure and ground state.", "Its volume ends 5% smaller than in the measured structure from which it began. The calculation leaves out thermal and zero-point expansion."]}, "run_times": {"this_property": ["Our DFT code, r²SCAN+rVV10 single point with Bader charges (54 atoms, 90 k-points): 20 s on 16 vCPUs (AMD EPYC)."]}}